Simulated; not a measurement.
{"formula": "MgPuF6", "space_group": "C2/m", "property": "magnetic ground state among collinear orders", "method": {"name": "r²SCAN+U (U = 1 eV on Pu)", "program": "dft", "known_error": "Our tests don't give its error for the magnetic order of a compound of Np or Pu, and it can choose the wrong order, or give one to a crystal that really has none."}, "notes": ["The moments are spins alone, and a site's is that within a sphere whose radius is about 0.4 of its atom's shortest bond.", "The values with spin–orbit coupling rest on a further run, with no atom moved and the spins started along c. All the others leave it out. A small change in an actinide's spin doesn't show that the coupling matters little.", "The moments on plutonium are the spins alone, without the orbital moment, which opposes the spin and is usually as large or larger. The real moments on plutonium, and their order, may be quite different, or they may vanish."], "caution": "Some of these results are doubtful; see the notes after them.", "values": {"magnetic_order": "ferromagnetic", "kind_of_order_is_decided_in_this_method": false, "net_moment_μB_per_formula_unit": 4.0, "magnetisation_T": 0.35, "site_moments_μB": {"Pu": 3.5}, "with_spin_orbit": {"sizes_of_spin_moments_μB": {"Pu": 3.35}, "net_spin_moment_μB_per_formula_unit": 3.84}, "without_it_on_the_same_k_points": {"sizes_of_spin_moments_μB": {"Pu": 3.5}, "net_spin_moment_μB_per_formula_unit": 4.0}, "list_of_orders": [{"order": "parallel spins", "energy_meV_per_magnetic_atom": 0}, {"order": "spins opposed in all of the Pu–Pu pairs at 5.65 Å and all at 5.74 Å", "energy_meV_per_magnetic_atom": 0.1}, {"order": "spins opposed in half of the Pu–Pu pairs at 5.65 Å and none at 5.74 Å", "energy_meV_per_magnetic_atom": 0.1}, {"order": "spins opposed in none of the Pu–Pu pairs at 5.65 Å and all at 5.74 Å", "energy_meV_per_magnetic_atom": 0.1}]}, "structure": {"cell": {"a": 9.706, "b": 5.783, "c": 5.739, "beta": 123.66}, "sites": [["Mg", "2a", 0, 0, 0], ["Pu", "2d", 0, 0.5, 0.5], ["F", "4i", 0.2359, 0, 0.3175], ["F", "8j", 0.0463, 0.2418, 0.8082]], "relaxed_in": "r²SCAN+U (U = 1 eV on Pu)", "starting_structure": "a calculated one from the Open Quantum Materials Database"}, "ground_state": {"method": "r²SCAN+U", "program": "dft", "energy_above_hull_meV_per_atom": 59}, "notes_on_the_results": {"notes": ["By their coarse meshes of k-points, the list's energies can be several meV off.", "The lowest orders that were compared lie within 1 meV per magnetic atom of each other, so in this method the crystal would order only below about 10 K, if at all, unless other pairs of spins couple more strongly.", "The crystal's relaxation moved far from the starting structure.", "The crystal's relaxation began in space group Fm-3m with 8 atoms in the primitive cell, and didn't keep that symmetry.", "The magnetic order is undecided, since the lowest states are too close to rank with confidence. One of them has opposed spins and no net moment, and the values are for another.", "This is the lowest state found from six collinear starts. The list's distances and energies, per Pu, are from rougher runs with fewer k-points, on the structure relaxed from parallel spins. With the full k-points, and relaxed only where that promised a gain, the best other state lies within 0.1 meV per Pu of it. In the rougher runs, an opposed order at +0.1 meV per Pu has a gap in r²SCAN+U that is 0.09 eV wider than parallel spins'. The list leaves out further states, from +0.1 up.", "The electrons with a U may settle in several states, and this is the lowest that a search found in this cell. The orbitals with a U have less symmetry than the starting structure, and the atoms were free to follow. An order of f orbitals can distort a crystal far more here than it really does."]}}